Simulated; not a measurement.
{"material": "amorphous Hf₄₅Zr₂₃Si₁₈Al₁₄ oxynitride with 23% N", "nominal_atomic_percent": {"Al": 5.13, "Hf": 16.48, "N": 14.58, "O": 48.8, "Si": 6.59, "Zr": 8.42}, "how_its_cells_were_made": "The learned potential PET-MAD-S 1.6 cooled 6 melts of about 101 atoms (starting temperature 4000 to 4400 K) at 89 to 98 K/ps, with its pressure corrected to DFT's, to 45% of their starting temperature, and then to 300 K in a few ps. VASP, in r²SCAN+rVV10 without spin, then relaxed each glass's atoms and volume at 0 K. Springs kept the hot anions from pairing. So fast a quench leaves more disorder than a real glass has, and the composition may really crystallise or unmix.", "cell": "Number 6 of 6. One cell's values scatter about the glass's.", "atoms_in_the_cell": {"Al": 5, "Hf": 17, "N": 15, "O": 49, "Si": 7, "Zr": 8}, "structure": {"method": "A learned potential's quench, last relaxed in r²SCAN+rVV10 by our DFT code.", "cubic_cell_side_angstrom": 10.768, "positions_angstrom": {"Al": [[6.38, 7.62, 0.09], [8.56, 0.91, 4.57], [4.86, 9.77, 1.03], [5.49, 8.73, 6.56], [10.74, 1.02, 6.68]], "Hf": [[2.82, 9.05, 9.53], [5.44, 3.36, 8.11], [2.23, 3.5, 6.91], [0.94, 5.98, 10.14], [6.67, 4.1, 1.49], [2.26, 1.13, 4.08], [8.91, 8.9, 2.37], [3.47, 6.92, 1.2], [4.39, 6.16, 5.23], [7.37, 0.73, 7.34], [10.35, 5.75, 6.75], [7.59, 4.27, 4.56], [6.6, 7.22, 3.31], [6.25, 0.87, 2.82], [8.8, 8.55, 6.01], [4.01, 9.22, 3.96], [2.07, 1.43, 9.36]], "N": [[1.73, 7.75, 0.23], [4.5, 8.32, 10.62], [3.95, 4.68, 6.76], [9.26, 10.08, 0.51], [5.26, 3.29, 10.5], [4.3, 0.85, 3.75], [6.49, 2.91, 3.22], [8.17, 8.26, 4.14], [3.37, 0.07, 8.58], [5.55, 5.87, 0.84], [1.25, 10.33, 10.18], [3.09, 1.72, 5.98], [3.14, 5.53, 10.29], [5.41, 1.4, 7.15], [8.48, 6.8, 6.97]], "O": [[5.55, 8.26, 4.9], [8.39, 4.01, 0.28], [3.19, 9.39, 1.98], [5.7, 9.59, 2.66], [6.49, 3.54, 6.1], [1.89, 3.07, 3.32], [9.24, 10.75, 5.86], [2.51, 5.45, 2.31], [10.19, 1.61, 10.32], [0.02, 7.77, 5.95], [10.43, 5.9, 1.04], [0.02, 4.05, 10.25], [2.37, 7.92, 7.98], [3.39, 2.87, 8.54], [7.57, 5.34, 2.75], [9.31, 8.87, 8.36], [5.36, 5.29, 8.93], [2.04, 9.96, 4.51], [6.3, 5.85, 4.82], [4.01, 4.3, 4.26], [0.71, 0.62, 2.34], [10.77, 8.48, 2.56], [4.88, 0.85, 1.05], [1.5, 5.33, 8.06], [7.78, 0.17, 9.24], [6.99, 9.52, 6.95], [7.52, 7.26, 9.59], [2.94, 7.62, 5.1], [0.51, 1.79, 5.17], [4.11, 9.87, 6.25], [4.47, 7.23, 3.03], [4.16, 3.34, 1.96], [2.67, 2.06, 0.34], [9.64, 4.07, 7.47], [6.84, 0.87, 4.93], [4.83, 7.22, 7.1], [9.48, 5.08, 4.86], [10.14, 6.52, 8.92], [10.12, 3.36, 2.09], [7.32, 2.69, 8.5], [7.52, 1.26, 0.98], [9.4, 1.28, 7.84], [7.51, 7.71, 1.54], [8.61, 0.18, 2.99], [1.07, 4.58, 5.6], [6.5, 9.63, 0.25], [8.96, 2.6, 4.52], [0.72, 10.31, 7.28], [0.91, 2.19, 7.87]], "Si": [[4.74, 4.94, 10.42], [7.68, 10.68, 0.05], [9.9, 4.42, 0.83], [3.92, 0.58, 7.06], [3.09, 4.11, 2.92], [4.22, 2.32, 0.67], [8.72, 7.32, 8.57]], "Zr": [[10.11, 10.44, 9.29], [10.73, 3.6, 4.22], [1.67, 8.8, 6.2], [9.81, 1.28, 1.5], [5.07, 2.36, 5.12], [9.24, 3.03, 9.02], [1.21, 9.45, 1.39], [3.53, 6.08, 8.19]]}}, "density": {"method": "The volume that VASP's r²SCAN+rVV10 gave after the learned potential's quench.", "known_error": "It was 4% from the measured density (root mean square) in 45 oxide glasses and dense films.", "g_per_cm3": 6.77}, "thermal_conductivity": {"method": "Calculated by the harmonic theory of Allen and Feldman, in r²SCAN+rVV10 without spin, by our plane-wave PAW DFT code. That relaxed the cell's atoms again at its volume, to 0.003 eV/Å, and found its force constants by perturbation theory, at 500 eV and Γ. They were interpolated to 4×4×4 wavevectors, with the long-ranged forces of the Born charges. A mode's diffusivity sums its couplings to the others by the heat flux, and we gave that sum's delta function a Gaussian's standard deviation of 1.2 meV, which is four spacings of the lower half of the modes. The modes have Bose–Einstein statistics, and the structure is frozen at every temperature. Anharmonicity, the long free paths of sound waves, any electrons' heat and a film's interfaces are left out.", "known_error": "It usually reads low, and it failed its check on films. For about 55 bulk oxide glasses at room temperature, it gave a median 0.8 of the measured value, and 0.65 to 1.1 for eight in ten. About a quarter of those were measured as diffusivities, which we multiplied by our own heat capacities. For 19 oxide and nitride films the median was 0.8 too, but that range was 0.5 to 1.6, and it predicted the changes between one laboratory's films no better than assuming none. In–Zn and In–Ga–Zn oxides read 0.45 to 0.75, and no oxide of Hf or Zr could be checked. Other temperatures are nearly unchecked, and the cold values can be much lower still, as Si₃N₄'s was at 100 K.", "at_300_k_w_per_m_k": 0.761, "along_x_y_and_z_at_300_k_w_per_m_k": [0.773, 0.741, 0.77], "by_temperature_w_per_m_k": {"100 K": 0.348, "150 K": 0.496, "200 K": 0.612, "250 K": 0.698, "300 K": 0.761, "400 K": 0.843, "500 K": 0.889, "600 K": 0.918}}, "dielectric_response": {"method": "Perturbation theory in r²SCAN+rVV10 by our DFT code, on a shifted 2×2×2 mesh, with the ions' part from the harmonic modes at Γ. One soft mode can dominate that part in a cell.", "known_error": "These weren't themselves checked against measurements. In 356 oxide cells both constants were a median 2% above those of a method in VASP, whose static constant erred by about 25% against measured oxides. That one was 1.6 to 1.8 times too high for five of nine films with much La or Zr, and only 0.4 to 0.6 of the four highest measured constants, those of Nb₂O₅, SrTa₂O₆, LaLuO₃ and a bismuth borate.", "electronic_dielectric_constant": 4.51, "static_dielectric_constant": 18.6, "mean_born_charges_e": {"Al": 3.04, "Hf": 4.86, "N": -2.93, "O": -2.36, "Si": 3.28, "Zr": 4.88}}, "run_times": ["r²SCAN+rVV10 relaxation, perturbation theory with a field and Allen–Feldman sums in our DFT code (101 atoms): 624 s on 16 vCPUs (AMD EPYC)."]}